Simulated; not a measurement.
{"formula": "YHgIn2", "space_group": "P4/mmm", "property": "Bader charges", "method": {"name": "r²SCAN, with Bader's analysis of the density", "program": "our DFT code", "known_error": "In our tests on over 100 crystals, our DFT code's and VASP's mean charges of an element differed by 0.01 e in the median, and by about 0.3 e at most, in perchlorates, where our DFT code's match a calculation with all the electrons."}, "notes": ["A Bader charge is not an oxidation state: in a salt it's usually smaller, and in an alloy it also counts how the atoms share the space.", "Our own script averages the atoms' charges, and gives any maximum of the density on a bond between two like atoms of a non-metal or metalloid to those atoms.", "Electrons between the atoms, as in an electride, count as an atom's unless the density has a maximum there.", "The values leave out spin–orbit coupling."], "structure": {"cell": {"a": 4.589, "c": 4.556}, "sites": [["Y", "1a", 0, 0, 0], ["Hg", "1c", 0.5, 0.5, 0], ["In", "2e", 0, 0.5, 0.5]], "relaxed_in": "r²SCAN", "starting_structure": "a calculated one from the Alexandria database"}, "values": {"mean_charges_e": {"Y": 1.53, "Hg": -0.86, "In": -0.33}, "mean_basin_volumes_Å3": {"Y": 16.8, "Hg": 27.8, "In": 25.7}}, "ground_state": {"method": "r²SCAN", "program": "our DFT code", "energy_above_hull_meV_per_atom": 0, "magnetic_order": "none"}, "run_times": {"this_property": ["Our DFT code, r²SCAN single point with Bader charges (4 atoms, 2,178 k-points): 11 s on 4 vCPUs (AMD EPYC)."]}}